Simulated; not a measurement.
{"formula": "Ca2MgPt4Sb3", "space_group": "P-4m2", "property": "relaxed structure and formation energy", "method": {"name": "r²SCAN", "program": "our DFT code", "known_error": "On compounds other than oxides and halides in our tests, it missed measured formation enthalpies by 0.06 eV per atom and volumes by 1.6% on average. Its competing phases and elements may have used any of our builds. Put on one zero, their energies agreed within 0.13 meV per atom in nine of ten, but about one magnetic run in fifty ended in another state."}, "notes": ["A learned potential took the relaxation's first steps, and DFT finished it. No distortion of lower symmetry was looked for, except any that an order of spins or orbitals brings, so the crystal may be unstable against one.", "The values with spin–orbit coupling rest on a further run, with no atom moved. All the others leave it out. In our tests on six compounds, our DFT code and VASP differed by 0.01 eV per atom on average in the coupling's effect on the formation energy.", "The hull is built from a list of measured and predicted phases of these elements, in the same method. Most of those were relaxed by a learned potential and then loosely by DFT, which in a few left the potential's cell as it was.", "In our tests the cohesive energies of 22 transition metals missed by 0.4 eV per atom on average, and a compound carries its elements' errors in proportion.", "The states at the Fermi level are averaged over about 0.1 eV.", "A label such as Pt1 counts that element's sites, in the structure's order.", "Our list of phases has no other structure of this formula, so none was compared."], "values": {"formation_energy_eV_per_atom": -0.858, "energy_above_hull_meV_per_atom": 76, "cohesive_energy_eV_per_atom": 4.48, "band_gap_eV": 0.0, "states_at_fermi_level_per_eV_per_atom": 0.41, "unenhanced_sommerfeld_coefficient_mJ_per_K2_per_mol_of_atoms": 0.97, "density_g_per_cm3": 9.5, "volume_Å3_per_atom": 21.85, "magnetic_order": "none", "formation_energy_with_spin_orbit_eV_per_atom": -0.826, "band_gap_with_spin_orbit_eV": 0.0, "states_at_fermi_level_with_spin_orbit_per_eV_per_atom": 0.42, "dimensions_of_bonding": 3, "is_polar": false, "nearest_neighbours_Å": {"Pt–Sb": 2.57, "Mg–Pt": 2.66, "Ca–Sb": 3.37}, "neighbours": {"Ca": "6 Sb (4 at 3.37 and 2 at 3.62 Å), 8 Pt (4 at 3.43 and 4 at 3.47 Å) and 2 Mg at 3.62 Å [1 more Sb at 4.03 Å]", "Mg": "4 Pt at 2.66 Å, 4 Sb at 3.17 Å and 4 Ca at 3.62 Å [distorted cuboctahedron]", "Pt1 and Pt2": "4 Sb at 2.66 Å, 4 Pt at 3.17 Å and 4 Ca at 3.43 Å", "Pt3": "3 Sb (1 at 2.57 and 2 at 2.66 Å), 2 Mg at 2.66 Å and 4 Ca at 3.47 Å", "Sb1": "4 Pt at 2.66 Å, 4 Mg at 3.17 Å and 4 Ca at 3.62 Å [distorted cuboctahedron]", "Sb2": "5 Pt (1 at 2.57 and 4 at 2.66 Å) and 4 Ca at 3.37 Å [1 more Ca at 4.03 Å]"}, "lowest_mixture_of_other_formulas": [{"formula": "CaPtSb", "space_group": "Pnma", "share_of_atoms": 0.5, "formation_energy_eV_per_atom": -1.086, "structure_is_from": "the Materials Project"}, {"formula": "MgPt", "space_group": "P4/mmm", "share_of_atoms": 0.2, "formation_energy_eV_per_atom": -0.912, "structure_is_by_analogy": true}, {"formula": "PtSb2", "space_group": "Pa-3", "share_of_atoms": 0.2, "formation_energy_eV_per_atom": -0.53, "structure_is_from": "the Materials Project"}, {"formula": "CaPt2", "space_group": "Fd-3m", "share_of_atoms": 0.1, "formation_energy_eV_per_atom": -1.024, "structure_is_from": "the Materials Project"}], "energy_above_that_mixture_meV_per_atom": 76}, "structure": {"cell": {"a": 4.481, "c": 10.878}, "sites": [["Ca", "2g", 0, 0.5, 0.2615], ["Mg", "1a", 0, 0, 0], ["Pt", "1c", 0.5, 0.5, 0.5], ["Pt", "1d", 0, 0, 0.5], ["Pt", "2g", 0, 0.5, 0.8679], ["Sb", "1b", 0.5, 0.5, 0], ["Sb", "2g", 0, 0.5, 0.632]], "relaxed_in": "r²SCAN", "before_relaxation": {"source": "a calculated one from the Alexandria database", "space_group": "P-4m2", "cell": {"a": 4.518, "c": 10.951}, "sites": [["Ca", "2g", 0, 0.5, 0.2621], ["Mg", "1a", 0, 0, 0], ["Pt", "1c", 0.5, 0.5, 0.5], ["Pt", "1d", 0, 0, 0.5], ["Pt", "2g", 0, 0.5, 0.868], ["Sb", "1b", 0.5, 0.5, 0], ["Sb", "2g", 0, 0.5, 0.632]]}}, "notes_on_the_results": {"notes": ["The formation energy is relative to fcc Ca, hcp Mg, fcc Pt and rhombohedral Sb.", "No lower state came from starting with parallel or opposed spins."]}, "run_times": {"relaxation_and_ground_state": ["The learned potential PET-MAD, first guess at the structure, which DFT may not use (10 atoms): 11 s on 4 vCPUs (Intel Xeon).", "Our DFT code, r²SCAN single point, 8 runs: from 19 s (10 atoms, 144 k-points, light settings) to 82 s (20 atoms, 72 k-points, spin-polarised, light settings) on 4 vCPUs (Intel Xeon), summing to 5.0 min.", "Our DFT code, r²SCAN single point, 2 runs (20 atoms, 72 k-points, spin-polarised, light settings): 15 to 44 s each on 16 vCPUs.", "Our DFT code, r²SCAN relaxation (10 atoms, 196 k-points, 6 steps): 18 s on 16 vCPUs (Intel Xeon).", "Our DFT code, r²SCAN single point with band energies (10 atoms, 196 k-points, bands at 121 k-points): 30 s on 16 vCPUs (Intel Xeon).", "Our DFT code, r²SCAN single point with density of states (10 atoms, 147 k-points, 1,176-point k-mesh for the density of states): 18 s on 16 vCPUs (Intel Xeon).", "Our DFT code, r²SCAN+SOC single point with density of states (10 atoms, 147 k-points, 1,176-point k-mesh for the density of states): 71 s on 16 vCPUs (Intel Xeon).", "Together these used 73 vCPU-minutes."]}}